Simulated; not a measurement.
{"formula": "Fr5ClF4", "space_group": "C2/m", "property": "refractive index and optical absorption", "method": {"name": "r²SCAN+rVV10 by independent particles, moved to HSE06's gap, without excitons, local fields, phonons or spin–orbit coupling", "program": "dft", "known_error": "In our tests on 54 crystals with direct gaps over 1.2 eV, it missed the refractive index measured below the gap by 3% on average, while Abbe numbers were about a quarter too high, and absorption near the edge was often only half the measured."}, "notes": ["The onsets rest on HSE06's gap, which is too narrow in such halides, and leave out excitons, which lower a real edge and so take back part of that error. In our tests on five, that gap lay from 1.5 eV under the measured edge of absorption to 0.3 above it.", "The remaining notes are on the crystal's structure and ground state.", "Nearly all the compounds of Fr from which the hull is built are copies of like elements' compounds, so a missing competing phase is likelier than usual.", "The gap of a halide in r²SCAN+rVV10 is typically 25 to 35% too narrow, by our tests.", "With spin–orbit coupling a gap in r²SCAN+rVV10 is usually too narrow, so it needn't be nearer the real one than the gap without."], "caution": "Some of these results are doubtful; see the notes after them.", "values": {"refractive_index_at_long_wavelengths": 1.63, "electronic_permittivity": 2.65, "refractive_index_at_589_nm": 1.64, "birefringence_at_long_wavelengths": 0.006, "birefringence_at_589_nm": 0.006, "abbe_number": 59, "onset_of_direct_absorption_at_1_per_μm_eV": 6.03, "onset_above_band_gap_eV": 0.16, "onset_of_direct_absorption_at_10_per_μm_eV": 7.15, "direct_absorption_at_589_nm_per_μm": 0, "efficiency_of_an_ideal_solar_cell_0.5_μm_thick_by_direct_absorption_percent": 0.0}, "structure": {"cell": {"a": 14.664, "b": 4.395, "c": 11.061, "beta": 119.6}, "sites": [["Fr", "2a", 0, 0, 0], ["Fr", "4i", 0.2076, 0, 0.8228], ["Fr", "4i", 0.3843, 0, 0.6209], ["Cl", "2c", 0, 0, 0.5], ["F", "4i", 0.205, 0, 0.2847], ["F", "4i", 0.4098, 0, 0.1045]], "relaxed_in": "r²SCAN+rVV10", "starting_structure": "a guess, made by putting other elements into another crystal's structure, with its cell estimated from like compounds, by learned potentials and a fit to DFT's volumes"}, "ground_state": {"method": "r²SCAN+rVV10", "program": "dft", "energy_above_hull_meV_per_atom": 34, "magnetic_order": "none"}, "notes_on_the_results": {"notes": ["Every transition is moved up by 0.80 eV, which makes the least direct gap 5.88 eV, as in HSE06. That is also its band gap.", "The transition across r²SCAN+rVV10's least direct gap, at Γ, is weak: its Kane energy 2|p|²/m is 0.73 eV, as a mean over polarisations. The first transition at that point whose mean Kane energy is 1 eV or more lies 0.09 eV higher.", "Some polarisation reaches 1 per μm at 5.97 eV, and at 6.06 eV all of them do, a spread of 0.09 eV. The first polarisation lies along b and the last at 13° from a, 90° apart.", "Up to 13 eV, the mean ε₂, smoothed by 0.1 eV, has peaks of 1.6 at 9.2 eV and 5.4 at 12.0 eV.", "Spin–orbit coupling, which is left out, narrows the least direct gap by 0.11 eV, and may move the onsets by as much."]}, "run_times": {"this_property": ["HSE06 single point with band energies (10 atoms, 24 k-points, bands at 5 k-points): 17 s on 16 vCPUs (Intel Xeon).", "r²SCAN+rVV10 single point with independent-particle optics, 2 runs (10 atoms, 81 k-points): 81 s (1 k-point for the optics, 30 empty bands) and 16 min (55 empty bands, k·p interpolation between the k-points) on 4 vCPUs (Intel Xeon).", "Together these used 73 vCPU-minutes."]}}